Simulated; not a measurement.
{"material": "amorphous Hf₈₄Ti₁₀Ta₆ oxide", "family": "amorphous high-κ oxides", "design": {"base": "Hf", "second": "Ti", "second_percent": 10, "third": "Ta", "third_percent": 6, "fourth": null, "fourth_percent": 0, "nitrogen": 0}, "nominal_atomic_percent": {"Hf": 27.72, "O": 67.0, "Ta": 1.98, "Ti": 3.3}, "method": "One cell of this glass, which learned potentials quenched from the melt and DFT then relaxed. One cell's values scatter about the glass's. Springs kept the hot anions from pairing. So fast a quench leaves more disorder than a real glass has, and the composition may really crystallise or unmix. VASP then calculated the cells in r²SCAN+rVV10 at one k-point, without spin. A cell counts as relaxed if no force is over 0.15 eV/Å. A learned potential proposes how the ions follow a strain or a field, and directions in which it slides are pinned. That can leave one cell's modulus a fifth too high. The moduli are Voigt's averages, an upper bound. Neighbours are counted within 1.32 times the cation's usual distance to its three nearest anions, and their means are over the cations. The mean bond length averages each kind of bond's median. The formation energy is from the elements' crystals and molecules, whose runs had their own cutoff and k-meshes, with no correction. The electrons' responses are plain r²SCAN's. The spectrum is of independent electrons on a finer mesh, with the empty bands raised by HSE06's shift. Tauc's line is fitted where α is 30,000 to 200,000 per cm, and no gap is given where it ends well below the cells' lowest transitions. The index is at 633 nm, from ε∞ in a finite field, with that spectrum's dispersion.", "check_against_measurements": {"summary": "Against measurements on dense films and bulk glasses of oxides and oxynitrides, this method's mean error, and its root-mean-square error in a change, were: density 1% low and 5% (45 cases); Young's modulus 18% low and 21% (29 cases); index 1% high and 3% (34 cases); dielectric constant κ 3% low and 37% (76 cases); Tauc gap 13% low and 23% (31 cases, and 1 with no value). Over amorphous materials of all sorts, they were 1% high and 2% for 50 bond lengths, and 1% high and 13% for 53 coordination numbers. No formation energy or thermal conductivity was compared.", "properties": {"density": {"bar": "met", "least_change_taken_as_resolved": "12%"}, "Young's modulus": {"bar": "missed, with an error in a change of 21% (23% among films), against a bar of 11% and 64% for predicting no change", "least_change_taken_as_resolved": "26%"}, "refractive index": {"bar": "missed, with an error in a change of 4.1% among films, against a bar of 3.5% and 19% for predicting no change", "least_change_taken_as_resolved": "7%"}, "dielectric constant κ": {"bar": "missed, with an error in a change of 37% (45% among films), against a bar of 15% and 90% for predicting no change", "least_change_taken_as_resolved": "57%"}, "Tauc gap": {"bar": "missed, with an error in a change of 23%, against a bar of 9% and 39% for predicting no change", "least_change_taken_as_resolved": "26%"}, "mean bond length": {"bar": "missed, with an error in a change of 2.7% among films, against a bar of 2% and 22% for predicting no change", "least_change_taken_as_resolved": "4%"}, "mean coordination number": {"bar": "missed, with an error in a change of 13% (15% among films), against a bar of 10% and 69% for predicting no change", "least_change_taken_as_resolved": "17%"}}}, "atoms_in_the_cell": {"Hf": 27, "O": 67, "Ta": 2, "Ti": 4}, "density_g_per_cm3": 8.66, "youngs_modulus_gpa": 119.264, "mean_coordination": 6.152, "mean_bond_length_angstrom": 2.066, "formation_energy_ev_per_atom": -3.637, "bulk_modulus_gpa": 119.988, "shear_modulus_gpa": 44.69, "failures": [], "structure_from_the_learned_potential": {"cubic_cell_side_angstrom": 10.762, "positions_angstrom": {"Hf": [[3.92, 10.498, 4.928], [4.079, 3.483, 3.849], [8.673, 0.453, 4.784], [9.81, 3.765, 7.545], [0.966, 7.052, 8.461], [6.481, 2.447, 6.116], [8.677, 8.011, 4.196], [1.329, 5.087, 5.625], [5.104, 6.851, 9.861], [10.077, 8.124, 0.422], [1.707, 7.388, 3.348], [5.762, 0.942, 2.444], [0.992, 10.293, 2.526], [7.837, 3.195, 3.009], [5.54, 10.225, 8.038], [8.326, 10.749, 0.584], [5.504, 8.521, 1.835], [0.351, 2.54, 3.896], [3.863, 7.123, 7.07], [0.771, 9.562, 5.794], [9.814, 5.585, 2.402], [1.766, 1.038, 7.955], [2.741, 9.482, 10.159], [4.822, 7.044, 4.254], [9.303, 0.254, 7.951], [2.643, 1.752, 0.783], [7.929, 7.802, 8.167]], "O": [[9.259, 7.567, 2.32], [0.094, 5.466, 7.308], [8.967, 4.048, 9.398], [9.432, 9.803, 6.046], [6.541, 7.689, 3.478], [2.621, 10.423, 1.251], [10.61, 1.935, 7.89], [8.078, 7.219, 6.222], [8.904, 0.86, 9.744], [4.692, 1.493, 0.719], [0.989, 8.516, 9.98], [4.991, 9.962, 3.273], [4.863, 5.288, 3.198], [2.274, 0.268, 6.08], [0.436, 10.228, 7.77], [10.09, 3.598, 2.556], [5.606, 8.1, 8.171], [3.409, 3.689, 1.711], [0.37, 5.962, 4.116], [1.316, 3.188, 0.209], [2.765, 5.36, 7.086], [8.15, 9.794, 3.581], [1.198, 5.797, 1.847], [1.424, 1.558, 2.41], [0.071, 3.503, 5.716], [9.799, 7.579, 8.715], [4.76, 5.535, 8.347], [9.104, 2.34, 4.332], [8.144, 1.376, 6.68], [2.9, 6.45, 4.847], [4.524, 8.627, 0.01], [4.515, 3.389, 5.88], [10.744, 8.411, 4.294], [5.612, 6.131, 5.897], [1.647, 7.903, 6.715], [6.782, 1.363, 4.295], [1.45, 5.59, 9.716], [5.767, 3.123, 2.453], [7.736, 1.568, 1.806], [10.089, 10.198, 1.344], [5.719, 2.918, 8.008], [0.027, 0.455, 4.273], [5.946, 6.569, 0.999], [6.458, 10.174, 1.236], [3.75, 7.7, 2.632], [7.971, 4.725, 1.668], [4.384, 8.615, 5.708], [8.375, 8.875, 10.527], [5.301, 0.535, 6.352], [6.725, 3.898, 4.668], [3.556, 10.307, 8.461], [2.201, 9.453, 4.082], [8.494, 5.75, 4.118], [6.268, 3.946, 10.671], [6.102, 0.741, 9.408], [1.94, 0.723, 9.921], [7.605, 9.748, 7.972], [2.12, 3.678, 4.267], [7.185, 6.372, 9.435], [2.376, 2.852, 7.417], [3.777, 3.018, 9.575], [7.973, 4.204, 6.781], [1.033, 8.383, 1.762], [3.123, 7.577, 8.889], [9.637, 6.084, 0.336], [4.071, 1.475, 3.735], [3.899, 5.538, 0.187]], "Ta": [[3.95, 3.845, 7.737], [2.084, 4.827, 0.508]], "Ti": [[8.09, 5.078, 10.504], [7.379, 5.475, 5.582], [5.233, 4.784, 1.4], [5.481, 2.391, 9.925]]}}, "structure_relaxed_by_dft": {"cubic_cell_side_angstrom": 10.731, "positions_angstrom": {"Hf": [[3.914, 10.477, 4.913], [4.057, 3.475, 3.837], [8.639, 0.454, 4.773], [9.779, 3.731, 7.513], [0.96, 7.031, 8.431], [6.463, 2.448, 6.112], [8.649, 7.99, 4.186], [1.31, 5.084, 5.614], [5.092, 6.83, 9.834], [10.044, 8.112, 0.424], [1.719, 7.361, 3.324], [5.753, 0.938, 2.442], [0.972, 10.254, 2.53], [7.819, 3.198, 3.0], [5.523, 10.193, 8.012], [8.294, 10.724, 0.574], [5.5, 8.494, 1.831], [0.348, 2.529, 3.891], [3.845, 7.115, 7.057], [0.771, 9.532, 5.77], [9.791, 5.568, 2.383], [1.761, 1.022, 7.928], [2.731, 9.445, 10.134], [4.809, 7.032, 4.259], [9.278, 0.24, 7.931], [2.634, 1.737, 0.796], [7.892, 7.782, 8.133]], "O": [[9.241, 7.546, 2.312], [0.079, 5.441, 7.296], [8.943, 4.031, 9.363], [9.397, 9.753, 6.022], [6.539, 7.655, 3.482], [2.61, 10.385, 1.26], [10.582, 1.907, 7.862], [8.051, 7.2, 6.188], [8.869, 0.883, 9.707], [4.682, 1.49, 0.724], [0.971, 8.496, 9.945], [4.985, 9.919, 3.267], [4.855, 5.279, 3.193], [2.267, 0.273, 6.054], [0.443, 10.179, 7.751], [10.06, 3.588, 2.547], [5.59, 8.073, 8.144], [3.399, 3.667, 1.722], [0.36, 5.952, 4.097], [1.301, 3.165, 0.217], [2.742, 5.356, 7.076], [8.132, 9.771, 3.542], [1.198, 5.774, 1.837], [1.407, 1.546, 2.414], [0.055, 3.491, 5.703], [9.761, 7.571, 8.656], [4.74, 5.521, 8.329], [9.073, 2.339, 4.32], [8.13, 1.379, 6.663], [2.896, 6.424, 4.836], [4.529, 8.615, 0.007], [4.501, 3.387, 5.862], [10.726, 8.401, 4.254], [5.589, 6.101, 5.892], [1.649, 7.865, 6.682], [6.759, 1.365, 4.288], [1.454, 5.571, 9.68], [5.754, 3.116, 2.446], [7.718, 1.567, 1.802], [10.055, 10.165, 1.327], [5.687, 2.896, 7.995], [0.022, 0.449, 4.281], [5.953, 6.549, 0.999], [6.441, 10.147, 1.23], [3.747, 7.668, 2.619], [7.942, 4.722, 1.658], [4.38, 8.601, 5.692], [8.336, 8.856, 10.465], [5.285, 0.547, 6.336], [6.696, 3.888, 4.65], [3.533, 10.265, 8.416], [2.203, 9.425, 4.066], [8.48, 5.718, 4.1], [6.256, 3.939, 10.634], [6.085, 0.728, 9.398], [1.958, 0.714, 9.893], [7.57, 9.731, 7.926], [2.106, 3.667, 4.27], [7.166, 6.351, 9.401], [2.352, 2.847, 7.393], [3.762, 3.043, 9.57], [7.933, 4.177, 6.767], [1.037, 8.353, 1.743], [3.107, 7.565, 8.879], [9.612, 6.073, 0.318], [4.058, 1.467, 3.712], [3.899, 5.533, 0.21]], "Ta": [[3.924, 3.84, 7.716], [2.091, 4.802, 0.502]], "Ti": [[8.066, 5.064, 10.468], [7.357, 5.451, 5.557], [5.237, 4.771, 1.415], [5.469, 2.382, 9.906]]}}, "run_times": ["melt and quench on the learned potential PET-MAD-S 1.6 (with VASP's single points, to correct its pressure), 6 runs (100 atoms): 5,341 to 12,214 s each on 4 vCPUs (AMD EPYC, Intel Xeon).", "r²SCAN+rVV10 relaxation in VASP, 6 runs (100 atoms): 528 to 2,968 s each on 16 vCPUs (AMD EPYC, Intel Xeon).", "r²SCAN response to a field in VASP, 4 runs (100 atoms): 923 to 1,735 s each on 16 vCPUs (AMD EPYC, Intel Xeon).", "r²SCAN+rVV10 force constants in VASP, 4 runs (100 atoms): 644 to 1,029 s each on 16 vCPUs (AMD EPYC, Intel Xeon).", "r²SCAN+rVV10 elastic constants in VASP, 6 runs (100 atoms): 913 to 1,662 s each on 16 vCPUs (AMD EPYC, Intel Xeon).", "HSE06 levels in VASP, 4 runs (100 atoms): 269 to 381 s each on 16 vCPUs (AMD EPYC, Intel Xeon).", "r²SCAN optical spectrum in VASP, 4 runs (100 atoms): 681 to 1,308 s each on 16 vCPUs (AMD EPYC)."]}